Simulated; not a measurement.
{"formula": "RbWOBr4", "space_group": "C2/m", "property": "a calculation that gave no result", "of": {"calculation": "magnetocrystalline anisotropy", "settings": {"functional": "r2SCAN", "self-consistent": false}}, "method": {"name": "magnetocrystalline anisotropy, for the crystal as relaxed in r²SCAN+U+rVV10 (U = 3 eV on W)", "program": "dft"}, "notes": ["The remaining notes are on the crystal's structure and ground state.", "The magnetic orders were compared without spin–orbit coupling, which is strong on W, and can change which is lowest.", "r²SCAN+U+rVV10 can choose the wrong magnetic order, or give one to a crystal that really has none.", "A U can give moments to a compound with one d electron that really has none, as it does the metal SrVO₃, and VO₂, whose ions really pair."], "caution": "The crystal's structure or ground state is in some doubt; see the notes after the results.", "structure": {"cell": {"a": 13.301, "b": 3.795, "c": 8.024, "beta": 108.61}, "sites": [["Rb", "2a", 0, 0, 0], ["W", "2d", 0, 0.5, 0.5], ["O", "2c", 0, 0, 0.5], ["Br", "4i", 0.3532, 0, 0.2039], ["Br", "4i", 0.3611, 0, 0.6536]], "relaxed_in": "r²SCAN+U+rVV10 (U = 3 eV on W)", "starting_structure": "a calculated one, made by putting other elements into a structure from the Materials Project or the Crystallography Open Database and relaxing it with the learned potential PET-OMat"}, "ground_state": {"method": "r²SCAN+U+rVV10", "program": "dft", "energy_above_hull_meV_per_atom": 15, "magnetic_order": "antiferromagnetic"}, "notes_on_the_results": {"notes": ["The anisotropy is not settled, since second variation couldn't be solved, and self-consistent runs alone aren't made for an order of so low a symmetry. The finest k-mesh has 48 points, with a smearing of 0.05 eV.", "The remaining notes are on the crystal's structure and ground state.", "The gap in r²SCAN+U+rVV10 may be too narrow, but a U on Mo or W can also open a gap in a crystal that is really a metal."]}, "run_times": {"this_calculation": ["r²SCAN single point with force-theorem magnetic anisotropy, stopped by an error (14 atoms, 36 k-points, spin-polarised): 40 s on 16 vCPUs (Intel Xeon).", "r²SCAN single point, 2 runs (14 atoms, spin-polarised): 64 s (36 k-points) and 80 s (48 k-points) on 4 vCPUs (Intel Xeon).", "pymatgen, Ewald sums of magnetic dipoles: 2 s on 4 vCPUs (AMD EPYC).", "Together these used 20 vCPU-minutes."]}}